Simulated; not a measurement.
{"formula": "Ru2IrO6", "space_group": "P321", "property": "relaxed structure and formation energy", "method": {"name": "r²SCAN", "program": "our DFT code", "known_error": "On oxides and halides in our tests, it missed measured formation enthalpies by 0.07 eV per atom and volumes by 1% on average. Its competing phases and elements may have used any of our builds. Put on one zero, their energies agreed within 0.13 meV per atom in nine of ten, but about one magnetic run in fifty ended in another state."}, "notes": ["A learned potential took the relaxation's first steps, and DFT finished it. No distortion of lower symmetry was looked for, except any that an order of spins or orbitals brings, so the crystal may be unstable against one.", "The values with spin–orbit coupling rest on a further run, with no atom moved and the spins started along c. All the others leave it out. In our tests on six compounds, our DFT code and VASP differed by 0.01 eV per atom on average in the coupling's effect on the formation energy.", "The hull is built from a list of measured and predicted phases of these elements, in the same method. Most of those were relaxed by a learned potential and then loosely by DFT, which in a few left the potential's cell as it was.", "In our tests the cohesive energies of 22 transition metals missed by 0.4 eV per atom on average, and a compound carries its elements' errors in proportion.", "The states at the Fermi level are averaged over about 0.1 eV.", "A label such as Ru1 counts that element's sites, in the structure's order.", "The formation energy is relative to hcp Ru, fcc Ir and O₂ molecules.", "Without a U, r²SCAN can turn an insulating oxide or halide with moments into a metal.", "The magnetic orders were compared without spin–orbit coupling, which is strong on Ru, and can change which is lowest.", "r²SCAN can give a metal moments that are too large, or that the real one lacks, and can choose the wrong order."], "structure": {"cell": {"a": 8.675, "c": 4.314}, "sites": [["Ru", "3e", 0.3511, 0, 0], ["Ru", "3f", 0.6851, 0, 0.5], ["Ir", "1a", 0, 0, 0], ["Ir", "2d", "1/3", "2/3", 0.4932], ["O", "6g", 0.105, 0.2252, 0.2336], ["O", "6g", 0.1104, 0.5715, 0.2478], ["O", "6g", 0.2125, 0.4404, 0.7322]], "relaxed_in": "r²SCAN", "before_relaxation": {"source": "a calculated one from the Alexandria database", "space_group": "P321", "cell": {"a": 8.774, "c": 4.344}, "sites": [["Ru", "3e", 0.3504, 0, 0], ["Ru", "3f", 0.6842, 0, 0.5], ["Ir", "1a", 0, 0, 0], ["Ir", "2d", "1/3", "2/3", 0.4955], ["O", "6g", 0.1049, 0.2241, 0.2358], ["O", "6g", 0.1112, 0.5722, 0.2493], ["O", "6g", 0.2119, 0.4423, 0.7358]]}}, "values": {"formation_energy_eV_per_atom": -1.027, "energy_above_hull_meV_per_atom": 93, "cohesive_energy_eV_per_atom": 5.11, "band_gap_eV": 0.0, "states_at_fermi_level_per_eV_per_atom": 0.36, "unenhanced_sommerfeld_coefficient_mJ_per_K2_per_mol_of_atoms": 0.85, "density_g_per_cm3": 8.69, "volume_Å3_per_atom": 10.41, "magnetic_order": "ferrimagnetic", "kind_of_order_is_decided_in_this_method": true, "net_moment_μB_per_formula_unit": 0.83, "formation_energy_with_spin_orbit_eV_per_atom": -1.04, "band_gap_with_spin_orbit_eV": 0.0, "states_at_fermi_level_with_spin_orbit_per_eV_per_atom": 0.46, "dimensions_of_bonding": 3, "is_polar": false, "nearest_neighbours_Å": {"Ru–O": 1.96, "Ir–O": 1.97}, "neighbours": {"Ru1 and Ru2": "6 O at 1.96 to 2.01 Å [RuO₆ octahedron, angles 79 to 98°]", "Ir1 and Ir2": "6 O at 1.97 to 1.99 Å [IrO₆ octahedron, angles 81 to 96°]", "O1, O2 and O3": "2 Ru at 1.96 to 2.01 Å and 1 Ir at 1.97 to 1.99 Å"}, "shortest_distances_of_other_pairs_Å": {"Ru–Ir": 2.98, "Ru–Ru": 3.61}, "lowest_mixture_of_other_formulas": [{"formula": "RuIrO4", "space_group": "I4_1md", "share_of_atoms": 0.667, "formation_energy_eV_per_atom": -1.084, "structure_is_from": "OQMD"}, {"formula": "RuO2", "space_group": "P4_2/mnm", "share_of_atoms": 0.333, "formation_energy_eV_per_atom": -1.193, "structure_is_from": "the Materials Project"}], "energy_above_that_mixture_meV_per_atom": 93}, "notes_on_the_results": {"notes": ["Through its 6 O, Ru1 shares an edge with 1 Ir, and corners with 6 Ru (Ru–O–Ru 131 to 132°) and 4 Ir. Through its 6 O, Ru2 shares edges with 2 Ir, and corners with 6 Ru (Ru–O–Ru 131 to 132°) and 2 Ir. Through its 6 O, each Ir shares edges with 3 Ru, and corners with 6 Ru.", "Another structure of this formula, one from our own calculations in space group P4_2/mnm, lies 93 meV per atom below the crystal. That structure has a formation energy of −1.121 eV per atom and 10.5 Å³ per atom, and is listed with 18 atoms in its primitive cell. On its own mesh of k-points, that structure's gap is zero in r²SCAN (a full calculation may find another magnetic order, and a gap that differs by about 1 eV)."]}, "run_times": {"relaxation_and_ground_state": ["The learned potential PET-MAD, first guess at the structure, which DFT may not use (27 atoms): 17 s on 4 vCPUs (Intel Xeon).", "Our DFT code, r²SCAN single point (27 atoms, 36 k-points, spin-polarised): 25 min on 4 vCPUs (AMD EPYC 7R43).", "Our DFT code, r²SCAN single point, 8 runs (27 atoms, 128 k-points, spin-polarised, light settings): 1.8 to 11 min each on 16 vCPUs, summing to 48 min.", "Our DFT code, r²SCAN single point, 9 runs (27 atoms, 128 k-points, spin-polarised, light settings): 33 s to 2.0 min each on one H100 GPU, summing to 9.9 min.", "Our DFT code, r²SCAN relaxation, 2 runs (27 atoms, 180 k-points, 6 steps): 28 s and 46 s (spin-polarised) on 16 vCPUs (AMD EPYC).", "Our DFT code, r²SCAN relaxation (54 atoms, 5×5×5 k-mesh, spin-polarised, 7 steps): 21 s on one H100 GPU.", "Our DFT code, r²SCAN single point, 17 runs (27 atoms): from 24 s (128 k-points, light settings) to 13 min (128 k-points, spin-polarised, light settings) on 4 vCPUs, summing to 44 min.", "Our DFT code, r²SCAN single point, 27 runs (spin-polarised): from 11 s to 83 s (both of those: 27 atoms, 128 k-points, light settings) on 16 vCPUs, summing to 18 min.", "Our DFT code, r²SCAN single point, 4 runs (spin-polarised): from 4 s (27 atoms, 128 k-points, light settings) to 9 s (54 atoms, 180 k-points) on one H100 GPU, summing to 22 s.", "Our DFT code, r²SCAN single point, with its SCF unconverged, 5 runs (27 atoms, 128 k-points, spin-polarised, light settings): 8.6 to 35 min each on 4 vCPUs, summing to 99 min.", "Our DFT code, r²SCAN single point with band energies (27 atoms, 360 k-points, bands at 138 k-points, spin-polarised): 1.9 min on 16 vCPUs (AMD EPYC).", "Our DFT code, r²SCAN single point with density of states (27 atoms, 84 k-points, 672-point k-mesh for the density of states, spin-polarised): 2.5 min on 4 vCPUs (Intel Xeon 6975P-C).", "Our DFT code, r²SCAN+SOC single point with density of states (27 atoms, 84 k-points, 672-point k-mesh for the density of states): 8.4 min on 16 vCPUs (AMD EPYC).", "Together these used 32 vCPU-hours and 11 min of an H100."]}}